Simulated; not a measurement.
{"title": "Ge₂H₆(g) → GeH₃* + GeH₃*, at whichever two nearby dimer atoms give the lowest path (bare Si and bare Si) on Si(001)-2×1, calculated in a cell of four dimers", "sort": "dissociative adsorption", "process": "epitaxy on Si from the vapour, or its doping, pretreatment or contamination", "equation": "Ge₂H₆(g) → GeH₃* + GeH₃*", "surface": "Si(001)-2×1, calculated in a cell of four dimers: rows of dimers, four to a cell. It is clean. The site is whichever two nearby dimer atoms give the lowest path (Si and Si), which are bare. In the equation, * marks a group on the surface.", "molecules": ["digermane"], "series": [{"series": "dissociative adsorption, as the face changes (reaction: Ge₂H₆(g) → GeH₃* + GeH₃*; crystal: Si; cover of the other sites: none; at whichever two nearby dimer atoms give the lowest path (bare Si and bare Si))", "what_changes": "the face", "here": "(001)-2×1 in a cell of four dimers"}, {"series": "dissociative adsorption, as the reaction changes (crystal: Si; face: (001)-2×1 in a cell of four dimers; cover of the other sites: none; at whichever two nearby dimer atoms give the lowest path (bare Si and bare Si))", "what_changes": "the reaction", "here": "Ge₂H₆(g) → GeH₃* + GeH₃*"}], "method": {"slab": "The slab has 7 atomic layers, and was built at the bulk's r²SCAN+rVV10 lattice constants. Its lowest two layers are held, as is the underside's ending of H. The top's reconstruction and cover were chosen, and weren't tested against others. For this record DFT relaxed all but the 32 held atoms of the slab's 72 (Si₅₆H₁₆), in a periodic cell of 10.87 by 10.87 Å at 90° (1.18 nm²) that is 27.5 Å high.", "dft": "Plane-wave PAW DFT in our DFT code, with a cutoff of 510 eV (around which the plane waves fade out), a 2×2 mesh of k-points shifted from Γ by 0.5 and 0.5 of a step, Gaussian smearing of 0.02 eV and a dipole correction. Each gas is one molecule in a box, at the same cutoff. Structures were converged on r²SCAN+rVV10's own forces, to 0.03 eV/Å unless a doubt says otherwise, by our optimiser, in which a learned potential only chooses the next point. Each energy is then a single point with a search for lower electronic states, magnetic ones included. The values in HSE06-D3(BJ), rev-vdW-DF2 and RPBE are such single points on r²SCAN+rVV10's structures, and not those methods' own minima or saddles. RPBE has no dispersion term, so can put a state that dispersion binds, as it does a large adsorbed molecule, far too high.", "search": "Paths were searched with the potential PET-MAD (PET-MAD-S 1.6, learned from r²SCAN without spin), with D3(BJ) added. From 10 choices of reacting atoms it relaxed 112 poses with the bonds half made, tried to climb from 17 of them to saddles, and drove the bonds from 26 other starts, and found 9 paths, repeats included. The choices were of these sorts: the two halves go to the two atoms of one dimer; the two halves go to neighbouring atoms of two dimers in one row; the two halves go to facing atoms of two dimer rows; the two halves go to opposite ends of two neighbouring dimers. 2 of the lowest paths were then tried in DFT. The record gives one that runs downhill from the gas if there is one, and otherwise the lowest, preferring those without side reactions. Each saddle has a negative curvature in DFT, and was followed down on both sides. A lower path, or another reaction altogether, may exist. Any barrier between the gas and the path's start wasn't searched for in DFT.", "zero_point_terms": "They are harmonic, from the vibrations of 16 atoms at and around the reacting bonds, with all the others held. Each is for r²SCAN+rVV10's own states, and needn't suit a method whose value is between others.", "warnings": "The optimiser's points go through the program's interface for dynamics, which can warn of a trajectory's energy whenever the search jumps to an unrelated structure. A real change of electronic state at a given structure shows against its single point, and is then listed as a doubt."}, "known_errors": ["This sort of step missed our check against measurements. Against 3 measured activation energies of hydrides' and HCl's sticking on Si(001) and Ge(001), with zero-point terms added and the lowest of our mechanisms for each, r²SCAN+rVV10 was off by 0.33 eV on average (98% of their mean size), and too low in each. On the same structures the error was 0.26 eV (77%) in HSE06-D3(BJ), 0.21 eV (62%) in rev-vdW-DF2, 0.19 eV (57%) in RPBE. An apparent activation energy of sticking is only a rough measure of the saddle's energy from the gas.", "In 94 random steps of this kind, a second search with two to four times the tries found a path more than 0.1 eV lower, or one with no barrier, in 6, where barriers averaged 1.0 eV. Six slower ones hadn't ended, and neither search can find a mechanism that wasn't among its routes.", "On our structures, mostly of non-metals, VASP's single points repeated 133 of r²SCAN+rVV10's barriers to 0.008 eV on average (1% of their mean size), and 159 reaction energies to 0.012 eV (1%). A finer k-mesh moved such values by under 0.01 eV on average (under 1%), and by 0.17 eV at most.", "Energies are electronic ones, extrapolated to no smearing, with no zero-point, thermal or entropy terms and no spin–orbit coupling. They hold for this slab and coverage, and the slab's size wasn't varied for this case."], "doubts": ["Some of these results are doubtful; see the notes after them."], "reacting_bonds": {"site_and_mechanism": "the two halves go to facing atoms of two dimer rows", "bonds_to_form": ["Ge73–Si3", "Ge74–Si6"], "bonds_to_break": ["Ge73–Ge74"]}, "outcome": "One saddle was found on the path.", "values": [{"quantity": "barrier", "definition": "The energy of the saddle less that of the adsorbed complex. The path itself starts 0.10 eV above the latter, and no barrier between those two was calculated.", "eV": {"r²SCAN+rVV10": 0.61, "HSE06-D3(BJ)": 0.57, "rev-vdW-DF2": 0.58, "RPBE": 0.71}, "agreement": "The slab's 3 methods with dispersion span 0.04 eV, or 7% of r²SCAN+rVV10's value.", "zero_point_term_to_add_eV": {"r²SCAN+rVV10": 0.0}}, {"quantity": "saddle's energy from the gas", "definition": "The energy of the saddle less that of the reactants apart. It's negative where the saddle lies below the gas's level.", "eV": {"r²SCAN+rVV10": -0.1, "HSE06-D3(BJ)": -0.34, "rev-vdW-DF2": -0.09, "RPBE": 0.78}, "agreement": "The slab's 3 methods with dispersion agree on the sign, and span 0.25 eV. RPBE, without dispersion, has the opposite sign to r²SCAN+rVV10.", "zero_point_term_to_add_eV": {"r²SCAN+rVV10": 0.01}}, {"quantity": "reverse barrier", "definition": "The energy of the saddle less that of the path's end.", "eV": {"r²SCAN+rVV10": 2.17, "HSE06-D3(BJ)": 2.04, "rev-vdW-DF2": 1.74, "RPBE": 2.01}, "agreement": "The slab's 3 methods with dispersion span 0.43 eV, or 20% of r²SCAN+rVV10's value.", "zero_point_term_to_add_eV": {"r²SCAN+rVV10": -0.04}}, {"quantity": "largest rise", "definition": "Each method's own largest rise from one state to a later one, between the reactants and the products, among the states that it calculated. In r²SCAN+rVV10 it's from the adsorbed complex to the saddle.", "eV": {"r²SCAN+rVV10": 0.61, "HSE06-D3(BJ)": 0.57, "rev-vdW-DF2": 0.58, "RPBE": 0.78}, "agreement": "The slab's 3 methods with dispersion span 0.04 eV, or 7% of r²SCAN+rVV10's value.", "zero_point_term_to_add_eV": {"r²SCAN+rVV10": 0.0}}, {"quantity": "adsorption energy", "definition": "The energy of the adsorbed complex less that of the reactants apart. It's negative where the gas binds, before it reacts. Only places near the reacting sites were searched.", "eV": {"r²SCAN+rVV10": -0.71, "HSE06-D3(BJ)": -0.92, "rev-vdW-DF2": -0.67, "RPBE": 0.07}, "agreement": "The slab's 3 methods with dispersion agree on the sign, and span 0.25 eV, or 35% of r²SCAN+rVV10's value. RPBE, without dispersion, has the opposite sign to r²SCAN+rVV10.", "zero_point_term_to_add_eV": {"r²SCAN+rVV10": 0.01}}, {"quantity": "reaction energy", "definition": "The energy of the path's end less that of the reactants apart. It's negative where the step releases energy. The product is the minimum in which this path ends, relaxed again from a start with unpaired spins, and may not be the lowest.", "eV": {"r²SCAN+rVV10": -2.27, "HSE06-D3(BJ)": -2.38, "rev-vdW-DF2": -1.83, "RPBE": -1.23}, "agreement": "The slab's 3 methods with dispersion agree on the sign, and span 0.55 eV, or 24% of r²SCAN+rVV10's value. RPBE, without dispersion, has the same sign as r²SCAN+rVV10.", "zero_point_term_to_add_eV": {"r²SCAN+rVV10": 0.05}}, {"quantity": "reaction energy to the lowest product found", "definition": "The same equation's energy, to the lowest product of a separate search over sites and conformers, which a learned potential proposed and DFT relaxed. No path to that product was calculated. This case's series take this value. Its route or site, before it relaxed: the two halves go to the two atoms of one dimer. In it Si6 is bonded to Si13, Si12, Ge74 and Si8; Si8 is bonded to Si14, Si16, Ge73 and Si6; Ge73 is bonded to H78, H79, H80 and Si8; Ge74 is bonded to H76, H77, H75 and Si6. Its total moment in r²SCAN+rVV10 is 0.0 μB, unlike that of the path's end.", "eV": {"r²SCAN+rVV10": -2.58, "HSE06-D3(BJ)": -2.76, "rev-vdW-DF2": -2.37, "RPBE": -1.76}, "agreement": "The slab's 3 methods with dispersion agree on the sign, and span 0.39 eV, or 15% of r²SCAN+rVV10's value. RPBE, without dispersion, has the same sign as r²SCAN+rVV10."}], "rate_constants": {"about": "log₁₀ of rates in s⁻¹ over one saddle at one site, by harmonic transition-state theory. Each takes its method's energies, and r²SCAN+rVV10's quantum vibrations of the atoms that the zero-point terms cover, with those under 50 cm⁻¹ raised to that. The spread is that of the methods with dispersion. It isn't the whole error, since tunnelling, other paths, anharmonic motion and the other atoms' entropy are left out. None is given where a barrier is too low for the theory, or from a molecule that the method binds by under 3kT. They haven't been checked against measurements, and aren't rates of growth or etching.", "tables": [{"of": "From the gas over the saddle. It's for a free site and an ideal gas at 1 Torr, and holds while adsorbed molecules mostly desorb again. None is given where they would mostly fill the site.", "rates": [{"celsius": 400, "log10_per_second": {"r²SCAN+rVV10": 1.9, "HSE06-D3(BJ)": 3.7, "rev-vdW-DF2": 1.8, "RPBE": -4.7}, "spread_in_decades": 1.9}, {"celsius": 600, "log10_per_second": {"r²SCAN+rVV10": 1.9, "HSE06-D3(BJ)": 3.3, "rev-vdW-DF2": 1.8, "RPBE": -3.2}, "spread_in_decades": 1.5}, {"celsius": 800, "log10_per_second": {"r²SCAN+rVV10": 2.0, "HSE06-D3(BJ)": 3.1, "rev-vdW-DF2": 1.9, "RPBE": -2.2}, "spread_in_decades": 1.2}, {"celsius": 1000, "log10_per_second": {"r²SCAN+rVV10": 2.0, "HSE06-D3(BJ)": 3.0, "rev-vdW-DF2": 2.0, "RPBE": -1.5}, "spread_in_decades": 1.0}]}, {"of": "From the adsorbed complex over the saddle. The molecule can desorb instead, so this doesn't rank gases by how readily they react.", "rates": [{"celsius": 400, "log10_per_second": {"r²SCAN+rVV10": 8.1, "HSE06-D3(BJ)": 8.3, "rev-vdW-DF2": 8.3, "RPBE": null}, "spread_in_decades": 0.2}, {"celsius": 600, "log10_per_second": {"r²SCAN+rVV10": 9.1, "HSE06-D3(BJ)": 9.3, "rev-vdW-DF2": 9.3, "RPBE": null}, "spread_in_decades": 0.2}, {"celsius": 800, "log10_per_second": {"r²SCAN+rVV10": 9.8, "HSE06-D3(BJ)": 10.0, "rev-vdW-DF2": 9.9, "RPBE": null}, "spread_in_decades": 0.2}, {"celsius": 1000, "log10_per_second": {"r²SCAN+rVV10": 10.3, "HSE06-D3(BJ)": 10.4, "rev-vdW-DF2": 10.4, "RPBE": null}, "spread_in_decades": 0.1}]}, {"of": "Backwards from the path's end over the saddle.", "rates": [{"celsius": 400, "log10_per_second": {"r²SCAN+rVV10": -3.2, "HSE06-D3(BJ)": -2.2, "rev-vdW-DF2": 0.1, "RPBE": -2.0}, "spread_in_decades": 3.3}, {"celsius": 600, "log10_per_second": {"r²SCAN+rVV10": 0.6, "HSE06-D3(BJ)": 1.3, "rev-vdW-DF2": 3.0, "RPBE": 1.5}, "spread_in_decades": 2.4}, {"celsius": 800, "log10_per_second": {"r²SCAN+rVV10": 2.9, "HSE06-D3(BJ)": 3.5, "rev-vdW-DF2": 4.9, "RPBE": 3.6}, "spread_in_decades": 2.0}, {"celsius": 1000, "log10_per_second": {"r²SCAN+rVV10": 4.5, "HSE06-D3(BJ)": 5.0, "rev-vdW-DF2": 6.2, "RPBE": 5.1}, "spread_in_decades": 1.7}]}]}, "notes": ["HSE06-D3(BJ)'s values are less sure, since the program warned of the surface before the step, the saddle, the path's end and the adsorbed complex (dispersion reference change)."], "states": {"about": "All of these are r²SCAN+rVV10's, unless a key names another method. An atom's number is its place in the cell, and a bonded neighbour is any atom within about 1.3 times the sum of the covalent radii, which at a saddle can be a mere contact. Energies count from the surface before the step, with any arriving gas far away. An imaginary wavenumber is from DFT's curvature along a direction that the optimiser's model gave, so its size is a lower limit. Stiff vibrations are the harmonic ones above 1300 cm⁻¹, of the atoms around the reacting bonds alone. Bader's charges are left out where their basins were doubtful, and on a slab with covalent bonds between like atoms, where their signs can mislead. Löwdin's are on another scale, and are too positive by the electrons that their orbitals miss, as their mean shows. Atoms' moments are Hirshfeld's. A slab's gap and edges are those of the whole thin slab at its k-points, surface states and underside included, so they aren't the material's own. Those points omit Γ, so they can overstate even the slab's gap, and serve only to compare states. Where a molecule has no bound empty level, its LUMO is a state of its box. The dipole is the whole cell's, and is positive where its positive end is on top.", "in_order": [{"state": "the surface before the step", "is": "a minimum", "bonded_neighbours_Å": {"Si3": "Si1 2.34, Si11 2.38, Si9 2.39", "Si6": "Si13 2.33, Si12 2.33, Si8 2.34"}, "loewdin_charges_e": {"Si3": -0.12, "Si6": 0.24, "mean of all atoms": 0.04}, "gap_eV": {"r²SCAN+rVV10": 0.45, "HSE06-D3(BJ)": 0.8}, "band_edges_from_the_vacuum_eV": {"r²SCAN+rVV10": {"highest_filled": -5.34, "lowest_empty": -4.9}, "HSE06-D3(BJ)": {"highest_filled": -5.5, "lowest_empty": -4.7}}, "dipole_e_Å": -0.16}, {"state": "the arriving gas", "is": "a molecule of Ge₂H₆", "lengths_Å": {"Ge73–Ge74": 2.4}, "stiff_vibrations_per_cm": [2136, 2141, 2145, 2146, 2155, 2156], "bonded_neighbours_Å": {"Ge73": "H80 1.52, H79 1.52, H78 1.52, Ge74 2.40", "Ge74": "H76 1.52, H77 1.52, H75 1.52, Ge73 2.40"}, "loewdin_charges_e": {"Ge73": 0.28, "Ge74": 0.28, "mean of all atoms": 0.04}, "homo_lumo_gap_eV": {"r²SCAN+rVV10": 6.99, "HSE06-D3(BJ)": 7.16}}, {"state": "the adsorbed complex", "is": "a minimum off the path, the lowest that was found with the gas whole, which may lie at another site", "energy_eV": -0.71, "lengths_Å": {"Ge73–Ge74": 2.41, "H76–Si6": 1.75, "Ge74–Si6": 3.16}, "stiff_vibrations_per_cm": [1727, 2129, 2138, 2158, 2159, 2168], "bonded_neighbours_Å": {"Si6": "H76 1.75, Si12 2.35, Si13 2.35, Si8 2.41", "Ge73": "H80 1.52, H79 1.52, H78 1.52, Ge74 2.41", "Ge74": "H75 1.52, H77 1.53, H76 1.62, Ge73 2.41", "H76": "Ge74 1.62, Si6 1.75"}, "loewdin_charges_e": {"Si6": 0.24, "Ge73": 0.29, "Ge74": 0.39, "H76": -0.06, "mean of all atoms": 0.04}, "gap_eV": {"r²SCAN+rVV10": 0.57, "HSE06-D3(BJ)": 0.93}, "dipole_e_Å": 0.25, "other_bonds_since_the_reactants": "Si6–H76 formed"}, {"state": "the path's start", "is": "a minimum", "energy_eV": -0.61, "lengths_Å": {"Ge73–Si3": 4.64, "Ge74–Si6": 4.28, "Ge73–Ge74": 2.4}, "other_bonds_since_the_reactants": "Si6–H80 formed"}, {"state": "the saddle", "is": "a saddle", "energy_eV": -0.1, "lengths_Å": {"Ge73–Si3": 3.09, "Ge74–Si6": 2.81, "Ge73–Ge74": 2.58}, "angles_deg": {"Ge74–Ge73–Si3": 178, "Ge73–Ge74–Si6": 73}, "imaginary_wavenumber_per_cm": 114, "stiff_vibrations_per_cm": [2029, 2129, 2137, 2158, 2185, 2186], "bonded_neighbours_Å": {"Si3": "Si1 2.34, Si11 2.38, Si9 2.38", "Si6": "Si13 2.36, Si12 2.36, Si8 2.42, Ge74 2.81", "Ge73": "H80 1.51, H78 1.52, H79 1.52, Ge74 2.58", "Ge74": "H77 1.52, H75 1.52, H76 1.54, Ge73 2.58, Si6 2.81"}, "loewdin_charges_e": {"Si3": -0.14, "Si6": 0.19, "Ge73": 0.32, "Ge74": 0.21, "mean of all atoms": 0.04}, "gap_eV": {"r²SCAN+rVV10": 0.5, "HSE06-D3(BJ)": 0.86}, "dipole_e_Å": 0.1}, {"state": "the path's end", "is": "a minimum", "energy_eV": -2.27, "lengths_Å": {"Ge73–Si3": 2.38, "Ge74–Si6": 2.38, "Ge73–Ge74": 4.16}, "stiff_vibrations_per_cm": [2117, 2119, 2128, 2137, 2140, 2143], "bonded_neighbours_Å": {"Si3": "Si9 2.36, Si11 2.36, Si1 2.38, Ge73 2.38", "Si6": "Si13 2.36, Si12 2.36, Si8 2.39, Ge74 2.38", "Ge73": "H79 1.52, H80 1.53, H78 1.53, Si3 2.38", "Ge74": "H77 1.53, H76 1.53, H75 1.53, Si6 2.38"}, "loewdin_charges_e": {"Si3": 0.06, "Si6": 0.04, "Ge73": 0.26, "Ge74": 0.25, "mean of all atoms": 0.04}, "moments_muB": {"cell": 2.0, "Si1": 0.58, "Si8": 0.57}, "gap_eV": {"r²SCAN+rVV10": 0.51, "HSE06-D3(BJ)": 0.82}, "dipole_e_Å": -0.02}]}, "structures": {"about": "Positions in Å of the reacting groups and the atoms that hold them, with the vacuum along +z. The slab is periodic in its plane, so two bonded atoms may be printed a cell apart. The minima and saddles are r²SCAN+rVV10's.", "the path's start": "Si1 0.69 0.70 14.54; Si3 2.27 2.27 15.26; Si6 6.08 6.07 14.68; Si8 7.72 7.71 15.31; Si9 3.93 1.35 13.80; Si11 1.36 3.92 13.80; Si12 6.95 4.09 13.76; Si13 4.10 6.94 13.78; Ge73 4.73 5.49 17.51; Ge74 5.52 7.43 18.69; H75 5.41 8.66 17.81; H76 4.63 7.58 19.92; H77 6.95 7.17 19.12; H78 5.02 4.16 18.20; H79 3.32 5.53 16.95; H80 5.67 5.32 16.21", "the saddle": "Si1 0.65 0.65 14.53; Si3 2.24 2.24 15.19; Si6 6.09 6.10 14.79; Si8 7.77 7.77 15.29; Si9 3.93 1.34 13.78; Si11 1.34 3.93 13.78; Si12 6.94 4.13 13.80; Si13 4.12 6.94 13.80; Ge73 4.19 4.21 16.54; Ge74 5.84 5.89 17.58; H75 5.54 7.39 17.59; H76 5.21 5.33 18.87; H77 7.32 5.57 17.66; H78 4.72 2.99 17.25; H79 2.93 4.83 17.11; H80 4.21 4.12 15.03", "the path's end": "Si1 0.45 0.45 14.89; Si3 2.15 2.13 15.02; Si6 5.88 5.91 14.99; Si8 7.59 7.58 14.92; Si9 3.96 1.31 13.75; Si11 1.33 3.96 13.79; Si12 6.89 4.12 13.82; Si13 4.13 6.91 13.78; Ge73 2.79 2.37 17.29; Ge74 5.30 5.69 17.29; H75 5.56 7.03 17.98; H76 3.81 5.37 17.43; H77 6.11 4.61 17.99; H78 2.53 1.03 17.98; H79 2.00 3.46 18.01; H80 4.28 2.68 17.40"}, "notes_on_the_results": {"doubts": ["A further relaxation, which began with an unpaired electron on each lone dangling bond, lowered the path's end by 0.15 eV in r²SCAN+rVV10, and the values use that form. The way to it wasn't calculated, and any other state with two such bonds may be too high by about as much.", "The program warned of the lowest product in HSE06-D3(BJ) (dispersion reference change).", "The total spin changes between the saddle and the path's end. The crossing between the spin states wasn't calculated, and may lie higher or slow the step.", "The program warned of the electronic state or energy of the path's end (changed order)."]}, "run_times": ["relaxations with the learned potential PET-MAD and D3(BJ) (72 atoms): 24 s on 8 vCPUs (AMD EPYC).", "r²SCAN+rVV10 relaxation in our DFT code, with the learned potential PET-MAD choosing the steps, 13 runs (72 to 82 atoms): 52 to 548 s each on 16 vCPUs (AMD EPYC, Intel Xeon, Intel Xeon 6975P-C).", "r²SCAN+rVV10 single point in our DFT code, with a search for lower electronic states, 15 runs (72 to 80 atoms): 66 to 694 s each on 16 vCPUs (AMD EPYC, Intel Xeon).", "search for the step's paths with the learned potential PET-MAD and D3(BJ) (80 atoms): 4,370 s on 16 vCPUs (AMD EPYC).", "r²SCAN+rVV10 relaxation of a molecule in our DFT code, with the learned potential PET-MAD choosing the steps (8 atoms): 21 s on 8 vCPUs (AMD EPYC).", "r²SCAN+rVV10 single point of a molecule in our DFT code, with a search for lower electronic states (8 atoms): 20 s on 8 vCPUs (AMD EPYC).", "r²SCAN+rVV10 search for saddles and their ends in our DFT code, with the learned potential PET-MAD choosing the steps (80 atoms): 737 s on 16 vCPUs (AMD EPYC).", "rev-vdW-DF2 single point of a molecule in our DFT code, with a search for lower electronic states (8 atoms): 14 s on 8 vCPUs (AMD EPYC).", "RPBE single point of a molecule in our DFT code, with a search for lower electronic states (8 atoms): 6 s on 8 vCPUs (AMD EPYC).", "HSE06-D3(BJ) single point of a molecule in our DFT code, with a search for lower electronic states (8 atoms): 18 s on 8 vCPUs (AMD EPYC).", "rev-vdW-DF2 single point in our DFT code, with a search for lower electronic states, 2 runs (72 to 80 atoms): 64 to 72 s each on 16 vCPUs (AMD EPYC).", "RPBE single point in our DFT code, with a search for lower electronic states, 2 runs (72 to 80 atoms): 32 to 103 s each on 16 vCPUs (AMD EPYC, Intel Xeon).", "HSE06-D3(BJ) single point in our DFT code, with a search for lower electronic states (72 atoms): 20 s on one H200.", "rev-vdW-DF2 single points on 3 structures in our DFT code, with a search for lower electronic states (80 atoms): 743 s on 16 vCPUs (Intel Xeon).", "RPBE single points on 3 structures in our DFT code, with a search for lower electronic states (80 atoms): 878 s on 16 vCPUs (Intel Xeon).", "HSE06-D3(BJ) single points on 3 structures in our DFT code, with a search for lower electronic states (80 atoms): 993 s on 16 vCPUs (Intel Xeon).", "r²SCAN+rVV10 force constants by finite differences in our DFT code, 4 runs (72 to 80 atoms): 232 to 3,963 s each on 16 vCPUs (AMD EPYC, Intel Xeon).", "r²SCAN+rVV10 force constants by finite differences in our DFT code (8 atoms): 106 s on 8 vCPUs (AMD EPYC).", "search for the lowest product with the learned potential PET-MAD and D3(BJ) (80 atoms): 229 s on 16 vCPUs (AMD EPYC).", "HSE06-D3(BJ) single point in our DFT code, with a search for lower electronic states (80 atoms): 630 s on 16 vCPUs (AMD EPYC)."]}